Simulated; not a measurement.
{"material": "amorphous SiO₂/largely crystalline HfO₂ with an oxide layer of 50% Ce and 50% Sr", "family": "dipole layers between amorphous silica and largely crystalline hafnia", "design": {"dopant": "Sr", "codopant": "Ce", "share": 50}, "added_cations_1e14_per_cm2": {"Ce": 3.63, "Sr": 3.63}, "method": "Learned potentials made this structure. NEP89 quenched the two films, and PET-MAD relaxed them, and then, with every mass set to 25 u, melted the middle of the stack at 5000 K, held it at 3200 K for 4.5 ps, cooled it to 1400 K in 9 ps and then to 100 K, and relaxed it. r²SCAN at 500 eV (PAW, Γ point, dipole correction) then relaxed it for up to 12 steps, towards 0.12 eV/Å. Atoms tagged 0 stayed where the potentials put them, and those tagged 2 moved as one body. The undoped stacks' and crystalline oxides' values were calculated beforehand in the DFT code, with the same PAW files. A threshold shift is the vacuum step of a blank, which is the same stack with a layer of HfO₂, less this stack's.", "check_against_measurements": "This method missed its check: for six elements, differences between mean shifts were 0.32 V off, where 0.25 was allowed and predicting no change gives 0.44. That supports a large change's direction, and not its size. The other quantities are unchecked. No measured shift was compared for Ce. Measured with Sr alone, in other stacks: the most negative of five caps of unknown dose (Kirsch et al., Applied Physics Letters, 2008), whose shifts were 0.25 to 0.6 V in size (Sivasubramani et al., VLSI Symposium 2007).", "limits": "There is no silicon channel, gate metal or fixed charge, and the layer was put at the interface by hand. The potentials have no explicit long-range electrostatics. PET-MAD's energies favour large dipoles more than r²SCAN's do, so it probably exaggerates differences between layers. The slab's free faces can set its gap. The melt's height is fixed by an assumed volume for each oxide, which the added thickness mostly repeats.", "note": "This is one small glass. Its step scatters from glass to glass by 0.6 to 1.2 V, depending on the layer, so only the mean of many is a prediction. A state's shares are as the DFT code divides it among the atoms, and another division would give other shares.", "zero_of_the_shifts": "The blank only adds HfO₂ to HfO₂, which should shift nothing, yet its vacuum step lies 0.26 ± 0.05 V from that of the stack with no layer, for an unknown cause. So the zero of these shifts is unsure by about that much, and those from the blank were mostly more negative than the measured ones.", "threshold_shift_of_all_cells_V": {"mean": -0.709, "standard_error": 0.071, "cells": 123, "mean_from_the_stack_with_no_layer": -0.44}, "r2SCAN": {"vacuum_step_hafnia_less_silica_eV": -0.569, "slab_gap_eV": 1.48, "highest_filled_state_shares": {"O": 0.95, "Si": 0.0, "Hf": 0.04, "Sr": 0.0, "Ce": 0.0}, "lowest_empty_state_shares": {"O": 0.05, "Si": 0.0, "Hf": 0.0, "Sr": 0.0, "Ce": 0.94}, "threshold_shift_V": -1.091, "largest_force_left_eV_per_angstrom": 0.076, "dopants": {"Ce": {"effective_coordination_number": 5.24, "oxygen_bond_angstrom": 2.237, "share_of_its_oxygens_on_Si": 0.18, "share_of_its_oxygens_on_Hf": 0.82}, "Sr": {"effective_coordination_number": 5.99, "oxygen_bond_angstrom": 2.577, "share_of_its_oxygens_on_Si": 0.35, "share_of_its_oxygens_on_Hf": 0.69}}, "Si_O_Si_bridges": 45, "oxygens_on_one_Si": 7, "O_O_bonds": 0}, "structure_from_the_learned_potentials": {"cell_angstrom": [10.5, 10.5, 29.0], "elements": "O O O O O O Si O O O O Si O Si O O O O O O Si Si O O O Si O O Si Si O O Si O O O Si Si O O O Si O Si O Si O O O O O Si Si Si O O Si Si O Si O Si O Si O O O Si O O O Si O Hf Hf O O Hf O Hf Hf O O Hf O O Hf O O O O O Hf Hf Hf O O O O O O Hf O Hf O O O Hf O Hf O Hf Hf Hf O O Hf O O O O O O Hf O O O O O O O O Hf O O O Hf Hf O O Hf Hf O O Sr Ce O O O Sr O Ce O O O O O O Ce Ce Sr Sr O O", "tags": "01110010100100101010101110010100001011001011010001100111001001001101110112221122112222222111111122212222122211122111112121111222112112212122211111111111111111111111", "positions_angstrom": [[5.513, 0.102, 5.392], [9.77, 0.699, 9.765], [10.306, 5.594, 11.888], [6.154, 6.852, 10.135], [1.048, 9.253, 6.155], [4.401, 6.578, 8.28], [4.348, 3.356, 9.482], [0.268, 1.223, 5.351], [5.891, 0.996, 12.546], [9.171, 1.807, 7.337], [7.974, 6.078, 5.222], [4.63, 1.043, 13.592], [6.774, 4.021, 6.201], [9.333, 6.546, 7.964], [10.164, 1.439, 12.392], [2.059, 8.61, 8.469], [7.845, 2.05, 10.959], [5.366, 3.629, 8.282], [9.348, 6.598, 9.59], [2.837, 3.448, 8.842], [5.132, 7.664, 9.198], [8.251, 4.642, 6.001], [5.0, 4.385, 10.56], [8.466, 7.228, 12.222], [7.715, 5.044, 10.996], [6.03, 10.327, 8.406], [4.247, 4.987, 6.238], [6.208, 0.133, 9.962], [10.263, 1.562, 8.489], [2.505, 8.731, 10.003], [8.074, 7.434, 7.41], [4.642, 2.486, 5.983], [9.298, 1.867, 5.717], [9.106, 3.44, 5.279], [8.091, 10.298, 11.72], [2.879, 0.58, 5.891], [6.859, 0.806, 11.278], [1.44, 6.194, 11.764], [4.71, 0.629, 7.865], [7.489, 8.835, 5.296], [3.321, 0.941, 12.566], [4.408, 0.924, 6.275], [1.736, 7.671, 10.959], [2.966, 1.245, 10.996], [7.22, 0.104, 7.352], [4.168, 6.087, 13.21], [5.75, 8.758, 8.169], [9.016, 5.047, 7.39], [2.831, 7.26, 6.335], [1.887, 2.477, 11.038], [2.37, 10.301, 10.512], [1.318, 0.357, 6.271], [1.547, 7.996, 7.062], [1.551, 3.614, 9.841], [4.16, 3.198, 18.562], [1.578, 5.113, 10.39], [7.268, 7.373, 5.976], [4.265, 6.544, 6.658], [4.709, 10.124, 14.382], [5.257, 3.793, 6.67], [1.049, 0.831, 7.808], [6.142, 5.455, 11.004], [5.643, 7.14, 6.016], [7.098, 10.354, 5.74], [4.268, 1.906, 10.272], [4.092, 8.435, 10.157], [0.276, 7.023, 7.344], [9.179, 1.035, 11.264], [5.638, 5.827, 12.49], [0.248, 3.034, 9.074], [8.124, 0.929, 5.079], [8.939, 6.156, 11.116], [5.97, 4.499, 20.054], [0.397, 1.916, 23.491], [0.398, 7.171, 23.489], [5.65, 3.07, 23.912], [8.746, 3.425, 17.416], [4.727, 9.455, 16.412], [9.151, 8.321, 23.914], [9.148, 9.756, 22.385], [1.51, 0.803, 16.57], [7.633, 8.018, 18.801], [2.143, 8.319, 23.915], [7.397, 7.173, 23.494], [7.397, 0.667, 21.904], [3.897, 0.667, 21.902], [2.148, 4.506, 22.392], [5.648, 8.321, 23.921], [9.148, 5.879, 23.862], [10.415, 4.537, 14.886], [2.085, 2.99, 16.326], [9.089, 9.878, 17.677], [5.787, 5.806, 16.162], [0.273, 9.74, 19.062], [3.995, 5.164, 19.367], [0.278, 7.662, 19.005], [7.401, 3.393, 22.098], [3.898, 5.918, 21.907], [0.401, 5.91, 21.909], [7.023, 5.647, 17.891], [0.399, 3.384, 22.1], [3.897, 7.169, 23.493], [5.645, 0.629, 23.859], [2.147, 9.754, 22.384], [5.228, 6.892, 19.829], [0.398, 8.634, 22.091], [2.15, 5.877, 23.864], [5.649, 4.51, 22.388], [10.417, 1.82, 15.845], [4.047, 2.808, 16.577], [1.1, 7.158, 13.27], [5.647, 9.758, 22.39], [9.151, 4.508, 22.391], [7.212, 6.36, 19.774], [8.09, 9.291, 15.015], [3.752, 8.736, 17.973], [0.046, 3.728, 16.651], [6.426, 10.105, 17.163], [2.146, 3.066, 23.92], [1.692, 0.142, 14.614], [3.898, 3.392, 22.103], [7.062, 1.706, 18.759], [2.157, 4.443, 20.257], [3.856, 8.406, 19.881], [4.429, 5.502, 14.684], [9.147, 0.626, 23.858], [3.899, 8.641, 22.104], [0.397, 0.66, 21.906], [9.093, 5.248, 20.085], [3.632, 0.855, 16.853], [7.397, 5.92, 21.91], [5.893, 7.81, 16.157], [8.13, 8.28, 16.652], [9.148, 3.069, 23.917], [5.646, 5.879, 23.862], [7.624, 6.314, 15.135], [7.398, 1.923, 23.487], [0.528, 5.828, 19.741], [7.397, 8.641, 22.103], [2.146, 0.624, 23.856], [3.897, 1.919, 23.488], [6.956, 3.586, 18.287], [0.932, 1.12, 18.502], [2.172, 9.646, 20.225], [1.193, 2.586, 13.647], [9.577, 6.482, 14.252], [0.817, 5.194, 17.843], [9.962, 7.389, 16.143], [5.989, 3.617, 16.522], [8.16, 1.062, 16.056], [3.017, 8.225, 15.552], [1.884, 7.35, 17.19], [4.105, 5.617, 17.408], [5.422, 9.671, 20.278], [1.215, 9.39, 17.212], [4.111, 7.711, 13.094], [2.814, 5.489, 12.49], [4.469, 2.291, 14.548], [2.421, 8.984, 13.64], [7.328, 10.22, 19.303], [2.727, 1.815, 19.976], [6.661, 8.439, 13.288], [9.235, 9.874, 20.322], [2.608, 6.786, 19.416]]}, "structure_after_r2SCAN": {"cell_angstrom": [10.5, 10.5, 29.0], "elements": "O O O O O O Si O O O O Si O Si O O O O O O Si Si O O O Si O O Si Si O O Si O O O Si Si O O O Si O Si O Si O O O O O Si Si Si O O Si Si O Si O Si O Si O O O Si O O O Si O Hf Hf O O Hf O Hf Hf O O Hf O O Hf O O O O O Hf Hf Hf O O O O O O Hf O Hf O O O Hf O Hf O Hf Hf Hf O O Hf O O O O O O Hf O O O O O O O O Hf O O O Hf Hf O O Hf Hf O O Sr Ce O O O Sr O Ce O O O O O O Ce Ce Sr Sr O O", "tags": "01110010100100101010101110010100001011001011010001100111001001001101110112221122112222222111111122212222122211122111112121111222112112212122211111111111111111111111", "positions_angstrom": [[5.513, 0.102, 5.392], [9.748, 0.604, 9.681], [10.209, 5.534, 11.833], [6.127, 6.85, 10.144], [1.048, 9.253, 6.155], [4.401, 6.578, 8.28], [4.34, 3.338, 9.473], [0.268, 1.223, 5.351], [5.908, 0.811, 12.54], [9.171, 1.807, 7.337], [7.974, 6.078, 5.222], [4.644, 0.984, 13.591], [6.774, 4.021, 6.201], [9.333, 6.546, 7.964], [10.429, 0.811, 12.297], [2.059, 8.61, 8.469], [8.048, 1.882, 11.222], [5.366, 3.629, 8.282], [9.293, 6.591, 9.582], [2.837, 3.448, 8.842], [5.122, 7.668, 9.199], [8.251, 4.642, 6.001], [4.94, 4.378, 10.558], [8.339, 7.167, 12.18], [7.628, 4.987, 10.974], [6.03, 10.327, 8.406], [4.247, 4.987, 6.238], [6.266, 0.239, 9.926], [10.263, 1.562, 8.489], [2.49, 8.734, 10.01], [8.074, 7.434, 7.41], [4.642, 2.486, 5.983], [9.298, 1.867, 5.717], [9.106, 3.44, 5.279], [8.095, 10.039, 11.604], [2.879, 0.58, 5.891], [6.945, 0.69, 11.318], [1.325, 6.186, 11.739], [4.71, 0.629, 7.865], [7.489, 8.835, 5.296], [3.321, 1.085, 12.588], [4.408, 0.924, 6.275], [1.686, 7.685, 10.949], [2.947, 1.271, 11.011], [7.22, 0.104, 7.352], [4.018, 6.058, 13.181], [5.75, 8.758, 8.169], [9.016, 5.047, 7.39], [2.831, 7.26, 6.335], [1.848, 2.492, 11.017], [2.388, 10.297, 10.556], [1.318, 0.357, 6.271], [1.547, 7.996, 7.062], [1.535, 3.63, 9.816], [3.618, 3.257, 18.484], [1.499, 5.14, 10.325], [7.268, 7.373, 5.976], [4.265, 6.544, 6.658], [4.54, 10.032, 14.3], [5.257, 3.793, 6.67], [1.049, 0.831, 7.808], [6.068, 5.451, 11.009], [5.643, 7.14, 6.016], [7.098, 10.354, 5.74], [4.241, 1.892, 10.251], [4.078, 8.44, 10.155], [0.276, 7.023, 7.344], [9.282, 0.703, 11.252], [5.508, 5.827, 12.471], [0.228, 3.025, 9.074], [8.124, 0.929, 5.079], [8.849, 6.106, 11.08], [5.623, 4.614, 19.9], [0.018, 1.972, 23.35], [0.018, 7.227, 23.349], [5.271, 3.125, 23.772], [8.68, 3.524, 17.169], [4.501, 9.472, 16.339], [8.772, 8.377, 23.773], [8.769, 9.812, 22.245], [1.328, 0.78, 16.478], [7.258, 8.195, 18.764], [1.763, 8.375, 23.775], [7.018, 7.228, 23.354], [7.018, 0.723, 21.764], [3.517, 0.723, 21.762], [1.768, 4.561, 22.252], [5.268, 8.376, 23.781], [8.768, 5.934, 23.722], [10.31, 4.528, 14.701], [1.991, 2.961, 16.081], [8.796, 9.923, 17.567], [5.58, 5.816, 16.149], [-0.082, 9.75, 18.928], [3.645, 5.198, 19.252], [-0.125, 7.657, 18.894], [7.022, 3.449, 21.957], [3.518, 5.974, 21.767], [0.021, 5.966, 21.769], [6.89, 5.858, 17.805], [0.02, 3.44, 21.96], [3.518, 7.225, 23.353], [5.265, 0.685, 23.719], [1.767, 9.81, 22.244], [4.852, 6.988, 19.731], [0.018, 8.69, 21.95], [1.771, 5.933, 23.723], [5.27, 4.566, 22.248], [10.258, 1.799, 15.684], [3.926, 2.77, 16.584], [0.931, 7.14, 13.206], [5.268, 9.813, 22.25], [8.772, 4.563, 22.251], [6.781, 6.547, 19.705], [7.815, 9.318, 14.998], [3.44, 8.75, 17.843], [-0.002, 3.718, 16.443], [6.102, 10.286, 17.108], [1.766, 3.122, 23.78], [1.641, 0.155, 14.548], [3.518, 3.448, 21.963], [6.966, 1.918, 18.644], [1.753, 4.512, 20.138], [3.479, 8.492, 19.761], [4.259, 5.448, 14.644], [8.767, 0.682, 23.717], [3.519, 8.696, 21.964], [0.018, 0.716, 21.766], [8.667, 5.084, 19.854], [3.415, 0.834, 16.82], [7.017, 5.975, 21.769], [5.698, 7.848, 16.163], [7.887, 8.307, 16.63], [8.768, 3.124, 23.777], [5.266, 5.934, 23.722], [7.348, 6.302, 14.982], [7.018, 1.979, 23.346], [0.148, 5.82, 19.579], [7.017, 8.697, 21.963], [1.767, 0.68, 23.716], [3.517, 1.975, 23.348], [7.132, 3.824, 18.348], [0.612, 1.142, 18.348], [1.788, 9.688, 20.081], [1.019, 2.474, 13.528], [9.348, 6.454, 14.19], [0.597, 5.216, 17.692], [9.685, 7.379, 16.064], [5.796, 3.755, 16.737], [7.918, 1.159, 16.029], [2.76, 8.206, 15.426], [1.634, 7.35, 17.078], [3.844, 5.755, 17.344], [5.041, 9.755, 20.144], [0.924, 9.387, 17.092], [3.939, 7.675, 13.056], [2.674, 5.452, 12.46], [4.71, 2.165, 14.639], [2.221, 8.982, 13.517], [6.966, 10.389, 19.232], [2.248, 1.902, 19.925], [6.458, 8.351, 13.291], [8.889, 9.955, 20.189], [2.233, 6.841, 19.283]]}, "run_times": ["melt and quench of 2 cells with the learned potential PET-MAD, 64 runs (164 atoms): 2,319 to 6,924 s each on 4 vCPUs (AMD EPYC, Intel Xeon).", "r²SCAN relaxation, 128 runs (164 atoms): 512 to 8,379 s each on 16 vCPUs (AMD EPYC, Intel Xeon).", "HSE06 single point, 4 runs (164 atoms): 915 to 1,430 s each on 16 vCPUs (Intel Xeon)."]}